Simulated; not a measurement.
{"property": "capture of carriers at a defect's level", "host": "α-quartz SiO₂", "formula": "SiO2", "space_group": "P3_221", "defect": "As on a site of Si next to Sn on a site of Si", "symbol": "As_Si–Sn_Si", "level": "(+1/0)", "series": ["Capture at the levels of As_Si–Sn_Si in α-quartz SiO₂", "Capture at the (+1/0) level of As_Si in α-quartz SiO₂, alone and with a neighbouring defect", "Capture at the (+1/0) level of Sn_Si in α-quartz SiO₂, alone and with a neighbouring defect"], "method": "Every value is calculated by DFT, and not measured, in our plane-wave PAW DFT code. Each is under its method's name: the screened hybrid HSE06; DD-r²SCAN, which is r²SCAN with a share of 1/ε∞ = 0.417 of unscreened exact exchange; the middle-range hybrid HISS; or plain r²SCAN, whose gap is too narrow. The cell has 144 sites, on r²SCAN's lattice, with one mean-value k-point and smooth cutoffs centred on 510 eV (HSE06 and HISS) and 540 eV (DD-r²SCAN and r²SCAN). Each charge's start came from a search of many sites, shapes and spins in r²SCAN and HSE06, on an earlier build. HSE06 relaxed those starts. To find two states that a downhill path joins, one charge's structure is then given the other charge and relaxed. Each method relaxed both states at those spins, and followed each along the line through the minima, with closed shells kept unpolarised. Lower electronic states were searched for at both minima's structures, and not at the other points. The points take a looser SCF tolerance than the default, which moved a test's energy by under 0.2 meV. Where the carrier leaves its orbital on the defect, the difference of the two curves is extended as a straight line. Levels have Kumagai and Oba's correction (Phys. Rev. B 89, 195205), and count from that method's own band edges. The ions beyond the cell are added, as a second vibration that a point charge displaces, to the relaxation energies, Huang–Rhys factors, light, barriers and cross-sections. Cross-sections follow Alkauskas, Yan and Van de Walle (Phys. Rev. B 90, 075202), on each method's anharmonic curves. All take HSE06's electron–phonon coupling with the bands within 26 meV of the edge, uncorrected for the cell's charge, and a point charge's Sommerfeld factor at HSE06's harmonic mean mass. That analysis is by our own code. There is no spin–orbit coupling, dispersion term, vibrational entropy or narrowing of the gap by vibrations.", "lab_check": {"result": "This kind missed most of the marks that were set before it was compared with measurements. Only its levels passed. The figures are HSE06's, mostly for Si, Ge and GaN, and no gate oxide or silicon nitride was checked.", "levels": "Passed in HSE06 and DD-r²SCAN, and missed in the other two. 55 of 57 were found, and missed by 0.13 eV on average (10% of the gap), and by up to 0.67. DD-r²SCAN's missed by 0.13, HISS's by 0.18 and r²SCAN's by 0.28. Differences within a host missed by 0.14 eV, which is 90% of their mean size, though those over 0.2 eV had the right sign in 93% of pairs. The only three in oxides (Ga₂O₃ and ZnO) were all about 0.4 eV too shallow (34 to 71% of their depth). HSE06's gaps of GaN and AlN are 8% too narrow, and the other hybrids' 5 to 16% too wide. Oxides' gaps may be further off.", "relaxation_energies": "Missed. 20 were too large by 0.17 eV on average (53% of the measured mean), as an offset and not a factor, and the other hybrids' were larger still. In GaN about 0.07 eV of that comes from how the measured ones are defined. Changes within a host were good to 28%, and those over 0.1 eV had the right sign in 96% of pairs. Ten phonon energies were 37% too low, largely as they leave out the ions beyond the cell.", "light": "Missed. All 16 energies were too low, by 0.45 eV on average (17%; DD-r²SCAN's missed by 12% and HISS's by 11%) and by up to 1.3 in ZnO, though changes over 0.2 eV within a host all had the right sign. Ten widths in GaN were within 11% on average, but their order was unreliable.", "cross_sections": "Missed badly. 30 of 44 got a value. The 16 that release under three times their relaxation energy were off by a median factor of 10, and by up to 10⁵. The other 14 were off by a median factor of about 6,000, and by up to 10¹⁰ or more, nearly all too low, as were all 7 at attractive centres.", "barriers": "Missed. The cross-sections' own had a value for only 11, which missed by 0.02 eV on average, or as much as their size. Of the 16 classical barriers on the curves, 8 were under 0.1 eV, and the rest were 0.12 to 2.3 eV. So a high barrier or a small cross-section here doesn't show that the real capture is slow."}, "known_error": "A random sample, of 69 levels of 25 defects, was repeated in HSE06 in a cell about twice as large, at one k-point. In gaps over 2 eV the levels moved by 0.3% of the gap on average, the relaxation energies by 1.5% of their mean and the barriers by 5% of theirs. In narrower gaps those were 1.3%, 7% and 27%, the last mostly in a few cases. Cross-sections typically moved under twofold, but at worst by over 10⁵ (in Ge). By the later, fuller set of those repeats, about one in nine distances between the minima, and one in seven Huang–Rhys factors, moved by 10% or more. Searching 26 crossings in all coordinates changed their barriers by about 20% of their mean, and lowered 5 by over 0.1 eV. In a small cell, VASP's HSE06 repeated 172 sums of the two relaxation energies to 0.3% of their mean in the wider gaps, and to 0.5% in the narrower. In one more it ended in another electronic state, and was 55% higher. A barrier that rests on an extended curve is rough. Searching 61 defects again, with three times the random moves, found a lower state at 7 of their 183 stable charges (4%).", "definitions": "Q is the mass-weighted distance along the straight line from the higher charge's minimum (x = 0) to the lower's (x = 1). A charge's relaxation energy is its energy at the other's structure above its own minimum. Its phonon energy is from the cell's curvature along Q about that minimum, and its Huang–Rhys factor counts the phonons in its relaxation. A barrier on the curves is the least classical energy at which the two states meet, with the carrier at its band's edge. Tunnelling or a crossing off the line can make a real activation energy far lower, and a repulsive centre's field adds to it. Marcus's is (released − λ)²/4λ, for the mean relaxation energy λ, where the two are within twofold. A capture is inverted if it releases more than the final charge's relaxation energy. Light's energies are vertical ones, between the level and that band's edge. They're given where they lie in the gap and both charges keep the carrier on the defect, and don't show that it glows. A width is at half height, for a Gaussian. It takes one vibration along the line for all those in the cell, and so is narrower than they would give wherever soft and stiff ones both take part. A cross-section is for direct capture by many phonons alone, into one final structure, and is the coefficient over √(3kT/m), with the density-of-states mass. It leaves out capture through excited or hydrogen-like states, other vibrations, Auger capture and light, so a real one can be far larger. The carrier is taken to be in its band, though many oxides trap holes by themselves. A host's atom between the sites, with an empty site beside it, has sometimes just swung aside by about 1 Å, with its bonds whole. A small v is a vacancy.", "notes_with_values_in_HSE06_unless_they_name_another_method": ["Some of these results are doubtful; see the notes after them."], "band_gap_eV": {"HSE06": 7.82, "DD-r²SCAN": 10.58, "HISS": 8.97, "r²SCAN": 6.61}, "level_above_valence_band_eV": {"HSE06": 4.39, "DD-r²SCAN": 6.19, "HISS": 5.25, "r²SCAN": 3.33}, "distance_between_the_minima_u½Å": {"HSE06": 7.28, "DD-r²SCAN": 7.36, "HISS": 7.34, "r²SCAN": 7.39}, "longest_move_of_an_atom_Å": {"HSE06": 0.65, "DD-r²SCAN": 0.67, "HISS": 0.66, "r²SCAN": 0.64}, "part_of_each_relaxation_energy_from_ions_beyond_the_cell_eV": 0.33, "states": [{"charge": 1, "net_spin_μB": 0, "structure_in_HSE06": "One As lies on a 4-fold site of Si, with 4 O at 1.66 to 1.67 Å. One Sn lies on a 4-fold site of Si, with 4 O at 1.89 to 1.97 Å. Those two atoms are 3.33 Å apart.", "relaxation_energy_eV": {"HSE06": 3.01, "DD-r²SCAN": 3.39, "HISS": 3.32, "r²SCAN": 2.77}, "phonon_energy_meV": {"HSE06": 23, "DD-r²SCAN": 25, "HISS": 24, "r²SCAN": 23}, "Huang_Rhys_factor": {"HSE06": 120.0, "DD-r²SCAN": 130.0, "HISS": 130.0, "r²SCAN": 110.0}}, {"charge": 0, "net_spin_μB": 1, "structure_in_HSE06": "One As lies 0.47 Å from a 4-fold site of Si, with 4 O at 1.74 to 1.83 Å. One Sn lies on a 4-fold site of Si, with 4 O at 1.90 to 1.93 Å. Those two atoms are 3.25 Å apart.", "relaxation_energy_eV": {"HSE06": 1.83, "DD-r²SCAN": 2.25, "HISS": 2.15, "r²SCAN": 1.76}, "phonon_energy_meV": {"HSE06": 27, "DD-r²SCAN": 29, "HISS": 28, "r²SCAN": 26}, "Huang_Rhys_factor": {"HSE06": 58.0, "DD-r²SCAN": 70.0, "HISS": 67.0, "r²SCAN": 58.0}}], "electron_capture": {"reaction": "As_Si–Sn_Si(+1) + e⁻ → As_Si–Sn_Si(0)", "centre": "attractive", "energy_released_eV": {"HSE06": 3.43, "DD-r²SCAN": 4.39, "HISS": 3.73, "r²SCAN": 3.27}, "barrier_rests_on_an_extended_curve_in": "DD-r²SCAN", "barrier_on_the_curves_eV": {"HSE06": "not found, as the level stops moving", "DD-r²SCAN": "0.0 to 0.1, by where the extension begins", "HISS": "not found, as the level stops moving", "r²SCAN": "not found, as the level stops moving"}, "Marcus's_barrier_eV": {"HSE06": 0.11, "DD-r²SCAN": 0.22, "HISS": 0.09, "r²SCAN": 0.11}, "emitted_light_eV": {"HSE06": 1.6, "DD-r²SCAN": 2.14, "HISS": 1.58, "r²SCAN": 1.52}, "absorbed_light_that_frees_the_carrier_eV": {"HSE06": 6.45, "DD-r²SCAN": 7.78, "HISS": 7.05, "r²SCAN": 6.05}, "no_cross_section": "The curves give none."}, "hole_capture": {"reaction": "As_Si–Sn_Si(0) + h⁺ → As_Si–Sn_Si(+1)", "centre": "neutral", "energy_released_eV": {"HSE06": 4.39, "DD-r²SCAN": 6.19, "HISS": 5.25, "r²SCAN": 3.33}, "barrier_on_the_curves_eV": {"HSE06": 0.36, "DD-r²SCAN": 1.48, "HISS": 0.64, "r²SCAN": 0.07}, "Marcus's_barrier_eV": {"HSE06": 0.4, "DD-r²SCAN": 1.0, "HISS": 0.58, "r²SCAN": 0.13}, "emitted_light_eV": {"HSE06": 1.38, "DD-r²SCAN": 2.8, "HISS": 1.92, "r²SCAN": 0.56}, "its_width_at_0_K_eV": {"HSE06": 0.66, "DD-r²SCAN": 0.7, "HISS": 0.69}, "absorbed_light_that_frees_the_carrier_eV": {"HSE06": 6.22, "DD-r²SCAN": 8.44, "HISS": 7.4, "r²SCAN": 5.09}, "direct_multiphonon_cross_section_at_300_K_cm²": {"HSE06": 8.8e-19, "DD-r²SCAN": "under 1e-24", "HISS": 5.4e-21, "r²SCAN": 2.9e-16}, "in_HSE06": {"coupling_eV_per_u½Å": 0.0025, "coupling_taken_at": "As_Si–Sn_Si(+1)", "Sommerfeld_factor_at_300_K": 1.0, "coefficient_at_300_K_cm³_per_s": 5e-12, "cross_section_cm²": {"150 K": 3.7e-19, "450 K": 2.1e-18}, "its_activation_energy_near_300_K_eV": 0.05}}, "agreement_between_methods": {"the_level_lies": {"in the gap's upper half": "HSE06, DD-r²SCAN, HISS and r²SCAN"}, "the_electron's_capture_is": {"inverted": "HSE06, DD-r²SCAN, HISS and r²SCAN"}, "the_hole's_capture_is": {"inverted": "HSE06, DD-r²SCAN, HISS and r²SCAN"}, "range_of_λ_among_the_hybrids_as_percent_of_its_mean": 15}, "atoms_in_HSE06": {"orbital_that_takes_the_carrier": "By Löwdin's projections at x = 0.5 and one k-point, which can make like atoms differ, it has 43% on As1 (mostly s), 14% on O2 (mostly p), 14% on O3 (mostly p) and 5% on O4 (mostly p), and 1% on the half of the atoms that is furthest from the defect.", "bonds_and_near_distances_that_change_most_Å_from_+1_to_0": ["O2–As1 1.666 → 1.830", "O3–As1 1.667 → 1.788", "O1–As1 1.658 → 1.736", "O4–As1 1.670 → 1.742", "O3–Si1 1.680 → 1.619", "Si2–O2 1.679 → 1.624"], "columns": "atom | place at x = 0, in Å from the defect's middle | move to x = 1, in Å | moments at x = 0 and 1, in μB | Bader charges likewise", "nearest_atoms": ["As1 | -0.52 1.26 0.96 | 0.11 0.28 0.05 | 0.00 0.42 | 3.05 2.41", "Sn1 | 0.52 -1.26 -0.96 | -0.09 0.23 0.16 | 0.00 0.00 | 2.62 2.62", "O1 | -0.66 0.17 -0.29 | -0.02 0.33 -0.06 | 0.00 0.03 | -1.25 -1.24", "O2 | 1.05 1.42 1.49 | 0.17 -0.61 -0.12 | 0.00 0.21 | -1.41 -1.43", "O3 | -1.03 2.73 0.37 | -0.57 0.03 0.10 | 0.00 0.18 | -1.40 -1.43", "O4 | -1.42 0.72 2.26 | 0.07 0.00 -0.04 | 0.00 0.05 | -1.41 -1.45", "O5 | -0.74 -2.52 -1.58 | 0.05 0.12 0.05 | 0.00 0.00 | -1.45 -1.49", "O6 | 1.61 -0.56 -2.33 | -0.03 0.00 0.08 | 0.00 0.00 | -1.47 -1.49", "O7 | 1.56 -1.75 0.54 | -0.04 -0.05 -0.01 | 0.00 0.00 | -1.46 -1.48", "Si1 | -1.99 3.19 -0.93 | -0.17 0.05 -0.04 | 0.00 0.02 | 3.34 3.34", "Si2 | 2.02 0.85 2.74 | 0.11 -0.19 -0.03 | 0.00 0.02 | 3.35 3.34", "O8 | 1.39 -0.49 3.34 | 0.27 -0.15 0.19 | 0.00 0.00 | -1.67 -1.67"]}, "curves_in_HSE06": {"columns": "x | Q in u½Å | the cell's energy in eV above its own minimum, of As_Si–Sn_Si(+1) | of As_Si–Sn_Si(0). Brackets mark a point that the curve leaves out, as one charge's electrons are changing their state there or before it, and a dash one that wasn't obtained.", "points": ["-0.75 | -5.46 | 2.611 | 3.688", "-0.57 | -4.14 | 1.421 | 2.661", "-0.39 | -2.85 | 0.628 | 1.997", "-0.21 | -1.54 | 0.170 | 1.632", "0.00 | 0.00 | 0.000 | 1.499", "0.17 | 1.21 | 0.089 | 1.499", "0.33 | 2.43 | 0.336 | 1.382", "0.50 | 3.64 | 0.724 | 0.980", "0.67 | 4.85 | 1.248 | 0.487", "0.83 | 6.07 | 1.903 | 0.128", "1.00 | 7.28 | 2.681 | 0.000", "1.18 | 8.56 | 3.611 | 0.145", "1.36 | 9.89 | 4.662 | 0.590", "1.56 | 11.34 | 5.861 | 1.376", "1.78 | 12.99 | (7.275) | 2.558"]}, "repeats": {"HSE06_in_72_sites_at_one_k_point": {"level_above_valence_band_eV": 4.39, "distance_u½Å": 6.72, "relaxation_energies_eV": [2.96, 1.84], "barriers_eV": {"electron": "not found, as the level stops moving", "hole": 0.36}, "sum_of_that_cell's_own_two_relaxation_energies_at_those_structures_eV": {"HSE06 in our DFT code": 3.961, "HSE06 in VASP 6.6.1, at 600 eV": 3.954, "the RPA on HSE06's orbitals, in our DFT code, for which one k-point is rough, above all in a narrow gap": 4.153}}, "HSE06_in_288_sites_at_one_k_point": {"level_above_valence_band_eV": 4.39, "distance_u½Å": 7.42, "relaxation_energies_eV": [3.01, 1.81], "barriers_eV": {"electron": "not found, as the level stops moving", "hole": 0.37}, "cross_sections_at_300_K_cm²": {"hole": 3.9e-19}}}, "host_crystal": {"primitive_cell_Å": ["4.9192 0.0000 0.0000", "-2.4596 4.2602 0.0000", "0.0000 0.0000 5.4160"], "supercell_matrix": [[-2, 1, 0], [-2, -3, 0], [2, 1, 2]], "nearest_image_Å": 13, "means_over_directions_in_r²SCAN": {"optical_permittivity": 2.4, "static_permittivity": 4.5, "mean_longitudinal_optical_phonon_meV": 124}, "masses_of_one_band_and_valley_in_HSE06": {"electron": {"density_of_states": 0.49, "harmonic_mean": 0.49}, "hole": {"density_of_states": 4.2, "harmonic_mean": 3.0}}}, "notes_on_the_results": {"notes_with_values_in_HSE06_unless_they_name_another_method": ["As_Si–Sn_Si(0) is never the lowest charge (a negative U), by at least 0.30 eV: +1 and -1 are equal at 4.09 eV from the valence band's edge.", "In HSE06, HISS and r²SCAN the level stops moving along the line before it reaches the conduction band. An excited state, which an extended curve may follow, or other motions could still take it there, so this doesn't show that electrons are captured slowly.", "In HSE06 the carrier moves to other atoms on the way to the conduction band, and the curves follow it. Its first orbital might still reach the band.", "In HSE06, DD-r²SCAN, HISS and r²SCAN an atom moves by over 0.6 Å, so one straight vibration describes the change only roughly.", "In DD-r²SCAN the range of the electron's barrier includes an extension from a point at which two orbitals seem to mix, which tends to be too high.", "In DD-r²SCAN and HISS the carrier changes its orbital on the defect between the minima. The curves keep to one orbital, so barriers beyond that change are less sure.", "A level that involves a strongly relaxed state can depend on the cell. "]}, "run_times": ["HSE06 relaxation and search for lower electronic states in our DFT code, 3 runs (144 atoms): 18 to 21 s each on one H100.", "HSE06 in our DFT code: both charges' relaxations, the points of both curves, and the searches for lower electronic states, 3 runs (72 to 288 atoms): 147 to 464 s each on one H100.", "HSE06 relaxation of the perfect supercell, and band edges in the primitive cell, in our DFT code, 3 runs (72 to 288 atoms): 14 to 18 s each on one H200.", "HSE06 electron–phonon couplings with the band edges in our DFT code, 2 runs (144 to 288 atoms): 112 to 378 s each on one H100.", "DD-r²SCAN in our DFT code: both charges' relaxations, the points of both curves, and the searches for lower electronic states (144 atoms): 243 s on one H100.", "DD-r²SCAN relaxation of the perfect supercell, and band edges in the primitive cell, in our DFT code (144 atoms): 14 s on one H200.", "HISS in our DFT code: both charges' relaxations, the points of both curves, and the searches for lower electronic states (144 atoms): 204 s on one H100.", "HISS relaxation of the perfect supercell, and band edges in the primitive cell, in our DFT code (144 atoms): 24 s on one H200.", "r²SCAN in our DFT code: both charges' relaxations, the points of both curves, and the searches for lower electronic states (144 atoms): 661 s on 32 vCPUs (AMD EPYC 9755).", "r²SCAN relaxation of the perfect supercell, and band edges in the primitive cell, in our DFT code (144 atoms): 10 s on 32 vCPUs (AMD EPYC).", "two points in the RPA on HSE06's orbitals in our DFT code, in the small cell, 2 runs (72 atoms): 123 to 200 s each on one H100."]}